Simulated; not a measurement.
{"formula": "CaLa2Zn4Si4", "space_group": "Immm", "property": "relaxed structure and formation energy", "method": {"name": "r²SCAN", "program": "dft", "known_error": "On alloys and other crystals with few anions or none in our tests, it missed measured formation enthalpies by 0.05 eV per atom and volumes by 1.5% on average. Its competing phases and elements may have used any of our builds. Put on one zero, their energies agreed within 0.13 meV per atom in nine of ten, but about one magnetic run in fifty ended in another state."}, "notes": ["A learned potential took the relaxation's first steps, and DFT finished it. No distortion of lower symmetry was looked for, except any that an order of spins or orbitals brings, so the crystal may be unstable against one.", "The hull is built from a list of measured and predicted phases of these elements, in the same method. Most of those were relaxed by a learned potential and then loosely by DFT, which in a few left the potential's cell as it was.", "The states at the Fermi level are averaged over about 0.1 eV.", "A label such as Zn1 counts that element's sites, in the structure's order.", "Our list of phases has no other structure of this formula, so none was compared."], "values": {"formation_energy_eV_per_atom": -0.568, "energy_above_hull_meV_per_atom": 19, "cohesive_energy_eV_per_atom": 3.7, "band_gap_eV": 0.0, "states_at_fermi_level_per_eV_per_atom": 0.42, "unenhanced_sommerfeld_coefficient_mJ_per_K2_per_mol_of_atoms": 0.98, "density_g_per_cm3": 5.17, "volume_Å3_per_atom": 20.22, "magnetic_order": "none", "dimensions_of_bonding": 3, "is_polar": false, "nearest_neighbours_Å": {"Si–Si": 2.35, "Zn–Si": 2.38, "Ca–Zn": 3.14, "La–Si": 3.22}, "neighbours": {"Ca": "4 Zn at 3.14 Å and 8 Si at 3.23 Å", "La": "6 Si at 3.22 Å and 8 Zn (4 at 3.28, 2 at 3.31 and 2 at 3.33 Å)", "Zn1": "4 Si (2 at 2.53 and 2 at 2.58 Å), 4 Zn at 3.01 Å and 4 La (2 at 3.31 and 2 at 3.33 Å)", "Zn2": "3 Si (2 at 2.38 and 1 at 2.43 Å), 2 Ca at 3.14 Å and 4 La at 3.28 Å", "Si1": "1 Si at 2.35 Å, 2 Zn at 2.38 Å, 2 La at 3.22 Å and 4 Ca at 3.23 Å", "Si2": "5 Zn (1 at 2.43, 2 at 2.53 and 2 at 2.58 Å) and 4 La at 3.22 Å"}, "lowest_mixture_of_other_formulas": [{"formula": "La3Zn2Si4", "space_group": "C2/m", "share_of_atoms": 0.446, "formation_energy_eV_per_atom": -0.773, "structure_is_from": "Alexandria"}, {"formula": "Ca2Zn5Si3", "space_group": "P4mm", "share_of_atoms": 0.248, "formation_energy_eV_per_atom": -0.361, "structure_is_by_analogy": true}, {"formula": "La2Zn6Si3", "space_group": "P-62m", "share_of_atoms": 0.182, "formation_energy_eV_per_atom": -0.476, "structure_is_by_analogy": true}, {"formula": "CaZnSi", "space_group": "P6_3/mmc", "share_of_atoms": 0.124, "formation_energy_eV_per_atom": -0.53, "structure_is_from": "the Materials Project"}], "energy_above_that_mixture_meV_per_atom": 19}, "structure": {"cell": {"a": 4.216, "b": 4.306, "c": 24.495}, "sites": [["Ca", "2a", 0, 0, 0], ["La", "4j", 0.5, 0, 0.1459], ["Zn", "4i", 0, 0, 0.2502], ["Zn", "4j", 0.5, 0, 0.4067], ["Si", "4i", 0, 0, 0.452], ["Si", "4j", 0.5, 0, 0.3076]], "relaxed_in": "r²SCAN", "before_relaxation": {"source": "a calculated one from the Open Quantum Materials Database", "space_group": "Immm", "cell": {"a": 4.234, "b": 4.249, "c": 24.694}, "sites": [["Ca", "2a", 0, 0, 0], ["La", "4j", 0.5, 0, 0.1458], ["Zn", "4i", 0, 0, 0.2502], ["Zn", "4j", 0.5, 0, 0.4068], ["Si", "4i", 0, 0, 0.4523], ["Si", "4j", 0.5, 0, 0.3083]]}}, "notes_on_the_results": {"notes": ["The formation energy is relative to fcc Ca, double hcp La, hcp Zn and diamond Si.", "No lower state came from starting with parallel or opposed spins."]}, "run_times": {"relaxation_and_ground_state": ["The learned potential PET-MAD, first guess at the structure, which DFT may not use (11 atoms): 14 s on 4 vCPUs (AMD EPYC).", "r²SCAN single point, 8 runs (11 atoms): from 12 s (144 k-points, light settings) to 33 s (144 k-points, spin-polarised, light settings) on 4 vCPUs (AMD EPYC), summing to 3.1 min.", "r²SCAN single point, 5 runs (22 atoms, spin-polarised, light settings): from 11 s (72 k-points) to 18 s (100 k-points) on 16 vCPUs (AMD EPYC), summing to 70 s.", "r²SCAN relaxation (11 atoms, 200 k-points, 5 steps): 13 s on 16 vCPUs (AMD EPYC).", "r²SCAN single point with band energies (11 atoms, 200 k-points, bands at 174 k-points): 13 s on 16 vCPUs (AMD EPYC).", "Together these used 39 vCPU-minutes."]}}